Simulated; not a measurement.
{"formula": "Pb2V2O5(SeO3)2", "space_group": "P-1", "property": "relaxed structure and ground state", "method": {"name": "r²SCANh", "program": "dft", "in_general": "The crystal is relaxed with density functional theory in a plane-wave PAW code, using r²SCANh, a hybrid of r²SCAN with a tenth of exact exchange, with spin. DFT starts from a learned potential's guess (PET-MAD or PET-OMat) where that lies near the starting structure, and from the starting structure too where the guess goes far. A few collinear magnetic orders are tried wherever a moment survives, and the relaxation keeps the starting symmetry unless such an order lowers it. All this is at 0 K, for perfectly ordered crystals, without zero-point energy, spin–orbit coupling, a Hubbard U or long-range dispersion forces. Here r²SCAN relaxes each crystal first and searches its magnetic orders. r²SCANh then relaxes it again on a coarser k-mesh, and its energy is corrected to the usual mesh by the change that r²SCAN shows between the two. That leaves an error of about 2 meV per atom in an insulator, and up to 20 in a metal. Where both functionals give a crystal no moments and a gap of over 0.15 eV, and r²SCAN shows that the coarser mesh displaces its structure, that is corrected in the same way.", "caveats": ["Spin–orbit coupling, which is left out, may narrow this gap. In our tests on 186 insulators with lead, pooled over methods from PBE and r²SCAN to hybrids and G₀W₀, it took 0.3 eV off the gap in the median, and up to 1.4."]}, "structure": {"cell": {"a": 6.859, "b": 7.178, "c": 9.85, "alpha": 96.7, "beta": 93.66, "gamma": 95.66}, "sites": [["Pb", "2i", 0.1317, 0.449, 0.2502], ["Pb", "2i", 0.1765, 0.1436, 0.8916], ["V", "2i", 0.3327, 0.9427, 0.2475], ["V", "2i", 0.3411, 0.8386, 0.5505], ["Se", "2i", 0.3347, 0.6609, 0.953], ["Se", "2i", 0.3406, 0.4032, 0.5991], ["O", "2i", 0.1196, 0.7484, 0.9228], ["O", "2i", 0.122, 0.7342, 0.5317], ["O", "2i", 0.1354, 0.782, 0.2257], ["O", "2i", 0.231, 0.3925, 0.745], ["O", "2i", 0.2572, 0.1195, 0.1769], ["O", "2i", 0.2659, 0.471, 0.036], ["O", "2i", 0.3336, 0.022, 0.4326], ["O", "2i", 0.3674, 0.9743, 0.7073], ["O", "2i", 0.4482, 0.7002, 0.372], ["O", "2i", 0.4504, 0.8179, 0.0896], ["O", "2i", 0.4593, 0.6301, 0.6263]], "relaxed_in": "r²SCANh", "starting_structure": "a measured one from the Crystallography Open Database", "before_relaxation": {"space_group": "P-1", "cell": {"a": 6.832, "b": 7.181, "c": 9.857, "alpha": 96.03, "beta": 93.66, "gamma": 95.45}, "sites": [["Pb", "2i", 0.1366, 0.4492, 0.2531], ["Pb", "2i", 0.1778, 0.1435, 0.8967], ["V", "2i", 0.3343, 0.9421, 0.2479], ["V", "2i", 0.3427, 0.8411, 0.5517], ["Se", "2i", 0.3335, 0.6621, 0.953], ["Se", "2i", 0.3416, 0.403, 0.6021], ["O", "2i", 0.1173, 0.7511, 0.9223], ["O", "2i", 0.1202, 0.7345, 0.5298], ["O", "2i", 0.1332, 0.785, 0.2276], ["O", "2i", 0.2287, 0.3922, 0.7468], ["O", "2i", 0.2608, 0.1207, 0.175], ["O", "2i", 0.2685, 0.4733, 0.0389], ["O", "2i", 0.3345, 0.0283, 0.4327], ["O", "2i", 0.3615, 0.972, 0.7088], ["O", "2i", 0.4472, 0.7025, 0.3676], ["O", "2i", 0.451, 0.8193, 0.0872], ["O", "2i", 0.4632, 0.6279, 0.6275]]}}, "values": {"volume_Å3_per_atom": 14.06, "density_g_per_cm3": 5.91, "band_gap_eV": 3.46, "least_direct_gap_eV": 3.5, "magnetic_order": "none"}, "measured": ["Measured at an unlisted temperature: a = 6.832 Å, b = 7.181 Å, c = 9.857 Å, α = 96.03°, β = 93.66° and γ = 95.45° (Li et al., Inorganic Chemistry, 2010; COD 4315913). The relaxed volume is 0.1% larger. In the measured cell, the relaxed fractional coordinates put every atom within 0.06 Å of its measured place."], "notes_on_the_results": {"notes": ["Relaxed Pb₂V₂O₅(SeO₃)₂: space group P-1, 34 atoms in the primitive cell, 14.06 Å³ per atom, 5.91 g/cm³", "Neighbours: Pb1 has 6 O at 2.37 to 2.84 Å [2 more O at 3.12 to 3.17 Å]. Pb2 has 8 O at 2.44 to 2.92 Å [1 more O at 3.35 Å]. V1 has 6 O (5 at 1.63 to 2.09 and 1 at 2.41 Å) [VO₆ octahedron, uneven bonds, angles 72 to 103°]. V2 has 6 O at 1.60 to 2.34 Å [VO₆ octahedron, uneven bonds, angles 76 to 107°]. Se1 and Se2 have 3 O at 1.67 to 1.74 Å [SeO₃ trigonal pyramid]. O1 has 1 Se at 1.68 Å and 3 Pb (1 at 2.54, 1 at 2.88 and 1 at 2.92 Å). O2 has 1 V at 1.60 Å. O3 has 1 V at 1.67 Å and 2 Pb at 2.43 and 2.50 Å. O4 has 1 Se at 1.67 Å and 2 Pb at 2.44 and 2.84 Å. O5 has 1 V at 1.63 Å and 2 Pb at 2.63 and 2.86 Å. O6 has 1 Se at 1.71 Å and 2 Pb at 2.37 and 2.60 Å. O7 has 3 V (1 at 1.84, 1 at 1.86 and 1 at 2.34 Å, the nearest two 117° apart). O8 has 2 V at 1.72 and 2.09 Å (107° apart) and 1 Pb at 2.57 Å. O9 has 1 Se at 1.71 Å, 2 V at 2.13 and 2.41 Å and 1 Pb at 2.79 Å. O10 has 1 Se at 1.74 Å, 1 V at 1.96 Å (Se–O–V 128°) and 1 Pb at 2.54 Å. O11 has 1 Se at 1.73 Å and 1 V at 1.97 Å (Se–O–V 121°). The shortest V–V distance is 3.07 Å, Pb–V 3.64 Å and Pb–Pb 3.92 Å.", "Formation energy: −1.685 eV per atom, from fcc Pb (space group Fm-3m), bcc V (space group Im-3m), trigonal Se (space group P3_121) and O₂ molecules.", "Magnetism: no moments.", "r²SCAN had relaxed the crystal to 14.12 Å³ per atom.", "Band gap (r²SCANh): 3.46 eV, indirect, from a point near k = (0.34, 0.11, −0.43) to a point near k = (−0.44, 0.38, 0.36). The least direct gap is 3.50 eV, at a point near k = (0.45, 0.33, −0.58). Spin–orbit coupling, which is left out, may narrow this gap. In our tests on 186 insulators with lead, pooled over methods from PBE and r²SCAN to hybrids and G₀W₀, it took 0.3 eV off the gap in the median, and up to 1.4. On this structure r²SCAN's gap is 2.69 eV, and its least direct gap is 2.74 eV. Here k is in the reciprocal axes of the conventional cell."]}, "run_times": {"this_calculation": ["The learned potential PET-OMat, first guess at the structure, which DFT may not use (34 atoms): 12 s on 4 vCPUs (AMD EPYC).", "r²SCAN single point, 3 runs (34 atoms): from 21 s (24 k-points, spin-polarised) to 69 s (96 k-points) on 16 vCPUs, summing to 2.6 min.", "r²SCAN single point (34 atoms, 12 k-points): 14 s on 4 vCPUs (AMD EPYC).", "r²SCAN relaxation (34 atoms, 24 k-points, 9 steps): 19 s on 16 vCPUs (AMD EPYC).", "r²SCANh relaxation (34 atoms, 12 k-points, 8 steps): 2.2 min on 16 vCPUs (AMD EPYC).", "r²SCAN single point with band energies, 3 runs (34 atoms, 24 k-points): from 14 s (bands at 30 k-points) to 37 s (bands at 31 k-points) on 16 vCPUs, summing to 77 s.", "r²SCANh single point with band energies (34 atoms, 24 k-points, bands at 3 k-points): 73 s on 32 vCPUs (AMD EPYC).", "Together these used 2.4 vCPU-hours."]}}